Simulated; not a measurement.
{"material": "amorphous Y₄₉Zr₃₀Hf₂₁ oxide", "nominal_atomic_percent": {"Hf": 7.62, "O": 63.7, "Y": 17.79, "Zr": 10.89}, "how_its_cells_were_made": "The learned potential PET-MAD-S 1.6 cooled 6 melts of about 101 atoms (starting temperature 4100 to 4500 K) at 90 to 98 K/ps, with its pressure corrected to DFT's, to 45% of their starting temperature, and then to 300 K in a few ps. VASP, in r²SCAN+rVV10 without spin, then relaxed each glass's atoms and volume at 0 K. Springs kept the hot anions from pairing. So fast a quench leaves more disorder than a real glass has, and the composition may really crystallise or unmix.", "cell": "Number 2 of 6. One cell's values scatter about the glass's.", "atoms_in_the_cell": {"Hf": 7, "O": 63, "Y": 18, "Zr": 11}, "structure": {"method": "A learned potential's quench, last relaxed in r²SCAN+rVV10 by our DFT code.", "cubic_cell_side_angstrom": 10.832, "positions_angstrom": {"Hf": [[1.69, 6.56, 5.52], [8.28, 9.84, 3.78], [9.87, 0.57, 0.84], [1.66, 1.35, 3.43], [1.51, 10.14, 8.98], [5.2, 1.35, 4.65], [2.95, 9.39, 6.0]], "O": [[5.21, 7.98, 5.19], [4.12, 7.71, 2.05], [3.73, 5.85, 9.68], [2.07, 2.65, 1.95], [9.23, 1.43, 7.55], [3.45, 2.54, 8.71], [1.31, 10.59, 4.95], [6.33, 2.58, 8.88], [0.58, 7.23, 3.81], [6.94, 8.46, 2.86], [10.77, 0.26, 2.69], [9.12, 4.63, 10.27], [2.27, 8.33, 9.4], [5.97, 6.93, 7.65], [3.19, 0.08, 9.97], [1.41, 4.92, 3.28], [10.33, 6.87, 8.76], [2.18, 0.06, 7.3], [0.94, 6.25, 0.63], [10.3, 6.32, 5.94], [1.59, 4.94, 6.71], [0.62, 0.62, 10.29], [6.95, 5.86, 4.93], [7.62, 3.27, 1.99], [4.06, 10.49, 4.76], [2.49, 10.65, 2.46], [6.3, 5.19, 10.24], [1.05, 3.79, 10.11], [4.56, 4.6, 7.33], [5.07, 4.08, 4.81], [9.36, 5.8, 2.02], [6.86, 0.11, 7.42], [6.43, 10.78, 10.18], [8.64, 8.47, 5.41], [5.27, 2.35, 2.89], [6.09, 5.41, 2.15], [9.65, 8.65, 2.78], [4.47, 9.42, 7.57], [0.2, 2.27, 4.73], [8.75, 1.51, 10.31], [8.95, 4.23, 4.3], [3.36, 5.91, 4.41], [8.21, 8.38, 8.1], [1.12, 8.34, 6.42], [3.32, 5.32, 1.44], [7.15, 2.28, 4.76], [7.92, 7.09, 0.12], [0.7, 2.47, 7.3], [10.53, 9.98, 7.9], [2.67, 8.39, 4.16], [6.47, 10.41, 4.55], [8.77, 4.16, 7.58], [8.1, 0.35, 2.16], [5.22, 10.29, 1.77], [4.58, 2.84, 0.2], [4.98, 1.81, 6.55], [5.09, 8.08, 10.46], [9.3, 0.28, 5.0], [3.09, 2.21, 4.58], [1.42, 8.5, 1.55], [9.19, 9.6, 0.03], [10.13, 2.45, 1.59], [3.28, 7.17, 6.78]], "Y": [[0.36, 4.28, 1.48], [2.97, 3.08, 6.69], [8.43, 10.61, 8.89], [6.94, 9.11, 0.67], [1.44, 5.88, 9.41], [7.32, 2.33, 6.97], [10.03, 7.62, 0.78], [4.96, 0.63, 8.54], [9.98, 2.92, 9.15], [10.39, 4.1, 6.05], [9.06, 6.63, 4.1], [8.03, 6.14, 8.83], [3.36, 9.49, 0.8], [3.59, 3.91, 3.1], [9.14, 2.07, 3.52], [6.65, 8.95, 6.55], [6.27, 1.58, 1.03], [2.48, 2.13, 10.66]], "Zr": [[2.22, 6.73, 2.53], [7.86, 5.0, 0.91], [10.01, 8.06, 7.11], [6.81, 4.13, 3.8], [4.28, 7.6, 8.57], [5.03, 9.05, 3.51], [0.03, 0.78, 6.36], [4.93, 3.89, 9.24], [5.03, 5.95, 5.78], [0.85, 9.3, 3.33], [4.89, 6.24, 0.7]]}}, "density": {"method": "The volume that VASP's r²SCAN+rVV10 gave after the learned potential's quench.", "known_error": "It was 4% from the measured density (root mean square) in 45 oxide glasses and dense films.", "g_per_cm3": 6.35}, "thermal_conductivity": {"method": "Calculated by the harmonic theory of Allen and Feldman, in r²SCAN+rVV10 without spin, by our plane-wave PAW DFT code. That relaxed the cell's atoms again at its volume, to 0.003 eV/Å, and found its force constants by perturbation theory, at 500 eV and Γ. They were interpolated to 4×4×4 wavevectors, with the long-ranged forces of the Born charges. A mode's diffusivity sums its couplings to the others by the heat flux, and we gave that sum's delta function a Gaussian's standard deviation of 1.1 meV, which is four spacings of the lower half of the modes. The modes have Bose–Einstein statistics, and the structure is frozen at every temperature. Anharmonicity, the long free paths of sound waves, any electrons' heat and a film's interfaces are left out.", "known_error": "It usually reads low, and it failed its check on films. For about 55 bulk oxide glasses at room temperature, it gave a median 0.8 of the measured value, and 0.65 to 1.1 for eight in ten. About a quarter of those were measured as diffusivities, which we multiplied by our own heat capacities. For 19 oxide and nitride films the median was 0.8 too, but that range was 0.5 to 1.6, and it predicted the changes between one laboratory's films no better than assuming none. In–Zn and In–Ga–Zn oxides read 0.45 to 0.75, and no oxide of Hf or Zr could be checked. Other temperatures are nearly unchecked, and the cold values can be much lower still, as Si₃N₄'s was at 100 K.", "cautions": ["Some of these results are doubtful; see the notes after them."], "at_300_k_w_per_m_k": 0.964, "along_x_y_and_z_at_300_k_w_per_m_k": [0.95, 1.0, 0.942], "by_temperature_w_per_m_k": {"100 K": 0.473, "150 K": 0.67, "200 K": 0.808, "250 K": 0.901, "300 K": 0.964, "400 K": 1.04, "500 K": 1.08, "600 K": 1.1}, "notes_on_the_results": {"cautions": ["In this cell, the Bragg reflections are near or over our limit for a glass, so there may be some crystalline order."]}}, "dielectric_response": {"method": "Perturbation theory in r²SCAN+rVV10 by our DFT code, on a shifted 2×2×2 mesh, with the ions' part from the harmonic modes at Γ. One soft mode can dominate that part in a cell.", "known_error": "These weren't themselves checked against measurements. In 356 oxide cells both constants were a median 2% above those of a method in VASP, whose static constant erred by about 25% against measured oxides. That one was 1.6 to 1.8 times too high for five of nine films with much La or Zr, and only 0.4 to 0.6 of the four highest measured constants, those of Nb₂O₅, SrTa₂O₆, LaLuO₃ and a bismuth borate.", "electronic_dielectric_constant": 4.38, "static_dielectric_constant": 20.6, "mean_born_charges_e": {"Hf": 4.93, "O": -2.51, "Y": 3.86, "Zr": 4.95}}, "run_times": ["r²SCAN+rVV10 relaxation, perturbation theory with a field and Allen–Feldman sums in our DFT code (99 atoms): 620 s on 16 vCPUs (AMD EPYC)."]}